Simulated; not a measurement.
{"formula": "MnSiO3", "space_group": "P2_1/c", "property": "electric field gradients and quadrupole couplings", "method": {"name": "r²SCAN+U (U = 1.7 eV on Mn)", "program": "dft", "known_error": "In our tests on 74 crystals, none a known magnet or with a U, 83 quadrupole couplings lay typically 10% from the measured ones, but small ones can be far off, and in four salts with nearly degenerate d orbitals Fe's Mössbauer splittings were mostly 1.6 to 3 times too large."}, "notes": ["The gradients are for atoms at rest. Vzz is the tensor's principal value of largest size. A coupling is the size of eQVzz/h, for the isotope's tabulated quadrupole moment Q (Stone, IAEA, INDC(NDS)-0833, 2021). A site's number counts its element's sites in the structure's order.", "The gradients are those of the magnetic state, whose order, uneven filling of the orbitals or slight distortion can give a site a gradient or an asymmetry that the structure's symmetry forbids. Where it makes a site's atoms differ, the largest is given. An NQR line leaves out the hyperfine field of that order, which would split it.", "The remaining notes are on the crystal's structure and ground state.", "The measured crystal that matches it was made under high pressure, and may be only metastable at normal pressure.", "In our tests on oxides of divalent Mn or Ni, the gap in r²SCAN with a U was mostly too narrow, by up to 1.8 eV.", "r²SCAN+U can choose the wrong magnetic order, or give one to a crystal that really has none."], "values": {"sites": {"Mn1": {"Vzz_1e21_V_per_m2": -8.8, "asymmetry": 0.18, "Vzz_axis": "towards a neighbouring O", "isotope": "55Mn", "quadrupole_coupling_size_MHz": 70.2, "highest_NQR_line_MHz": 20.9}, "Mn2": {"Vzz_1e21_V_per_m2": 1.72, "asymmetry": 0.71, "Vzz_axis": "at 36° to its shortest bond (to O)", "isotope": "55Mn", "quadrupole_coupling_size_MHz": 13.7, "highest_NQR_line_MHz": 3.81}, "Si1": {"Vzz_1e21_V_per_m2": -3.26, "asymmetry": 0.17}, "Si2": {"Vzz_1e21_V_per_m2": -3.07, "asymmetry": 0.41}, "O1": {"Vzz_1e21_V_per_m2": 8.69, "asymmetry": 0.46, "isotope": "17O", "quadrupole_coupling_size_MHz": 5.38, "highest_NQR_line_MHz": 1.55}, "O2": {"Vzz_1e21_V_per_m2": 4.74, "asymmetry": 0.37, "isotope": "17O", "quadrupole_coupling_size_MHz": 2.94, "highest_NQR_line_MHz": 0.859}, "O3": {"Vzz_1e21_V_per_m2": 5.26, "asymmetry": 0.74, "isotope": "17O", "quadrupole_coupling_size_MHz": 3.25, "highest_NQR_line_MHz": 0.898}, "O4": {"Vzz_1e21_V_per_m2": 4.74, "asymmetry": 0.32, "isotope": "17O", "quadrupole_coupling_size_MHz": 2.94, "highest_NQR_line_MHz": 0.864}, "O5": {"Vzz_1e21_V_per_m2": 5.17, "asymmetry": 0.72, "isotope": "17O", "quadrupole_coupling_size_MHz": 3.2, "highest_NQR_line_MHz": 0.888}, "O6": {"Vzz_1e21_V_per_m2": 8.14, "asymmetry": 0.43, "isotope": "17O", "quadrupole_coupling_size_MHz": 5.04, "highest_NQR_line_MHz": 1.46}}}, "structure": {"cell": {"a": 9.616, "b": 9.234, "c": 5.318, "beta": 102.89}, "sites": [["Mn", "4e", 0.2481, 0.0122, 0.4797], ["Mn", "4e", 0.249, 0.649, 0.4836], ["Si", "4e", 0.0505, 0.1653, 0.8004], ["Si", "4e", 0.4552, 0.1628, 0.2414], ["O", "4e", 0.1013, 0.213, 0.1081], ["O", "4e", 0.1225, 0.6593, 0.77], ["O", "4e", 0.1297, 0.0182, 0.7548], ["O", "4e", 0.3722, 0.6615, 0.1945], ["O", "4e", 0.3801, 0.0071, 0.2187], ["O", "4e", 0.3968, 0.2404, 0.4792]], "relaxed_in": "r²SCAN+U (U = 1.7 eV on Mn)", "starting_structure": "a measured one from the Crystallography Open Database"}, "ground_state": {"method": "r²SCAN+U", "program": "dft", "energy_above_hull_meV_per_atom": 0, "magnetic_order": "antiferromagnetic"}, "notes_on_the_results": {"notes": ["By Löwdin's projections, Mn1's d orbitals hold 5.21 electrons, and dxy + dx²−y² − (dxz + dyz)/2 − dz² is −0.04, with z along the axis of Vzz; Mn2's d orbitals hold 5.22 electrons, and dxy + dx²−y² − (dxz + dyz)/2 − dz² is +0.01, with z along the axis of Vzz. These counts move charge from anions to cations, so they compare only between sites with like neighbours, and to about 0.03 electron. A positive imbalance makes Vzz more positive, but uneven p orbitals, which aren't counted, often outweigh it."]}, "run_times": {"this_property": ["r²SCAN+U single point with electric field gradients (40 atoms, 84 k-points, spin-polarised): 91 s on 16 vCPUs (AMD EPYC).", "r²SCAN+U single point (40 atoms, 84 k-points, spin-polarised): 1.7 min on 16 vCPUs (AMD EPYC).", "Together these used 52 vCPU-minutes."]}}